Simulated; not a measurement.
{"step": "CN* → C* + N*", "covered_by": "I*, 3 in the cell, or 3.3 a nm²", "face": "CoAl(110)", "about": "Part of a network of reactions for the thermal atomic layer deposition of CoAl on itself. The slab was cut from the crystal at rev-vdW-DF2's lattice (a = 2.839 Å), and is 6.2 Å thick, with its lowest 50% of atoms held and Al and Co outermost. It's the face that NiAl and RhAl have lowest in rev-vdW-DF2, and its surface energy is 5% above that of CoAl's own lowest, (210), at the middle of the film's range of chemical potentials. In rev-vdW-DF2's tests of this slab with Cl, CO and an adatom, a finer k-mesh than the energies' moved an energy of adsorption by up to 0.02 eV (0.8%), a wider cell (where the site was the same) by 0.006 eV (0.3%), and more held layers by 0.04 eV (1.9%), where the percentages are of those energies' mean size. The clean slab has no moment in rev-vdW-DF2, but r²SCAN+rVV10 has a magnetic state that is 41 meV an atom lower, which isn't used.", "method": "Plane-wave PAW DFT in our DFT code. rev-vdW-DF2 made the structures and vibrations, from starts that learned potentials proposed, and r²SCAN+rVV10, optB88-vdW and RPBE are single points on those structures. optB88-vdW is close kin to rev-vdW-DF2, so their agreement shows little. RPBE has no dispersion, so it binds large fragments too weakly, to the slab and to each other. A star marks what is adsorbed. Energies are electronic, with no zero-point energy unless they say so. PET-MAD ran with D3 dispersion. The slab is Al32Co32, with its lowest 32 atoms held, in a cell of 0.91 nm² by 22.5 Å, with a dipole correction. Its k-mesh is 2×2 shifted for structures and 3×3 shifted for energies, which are extrapolated from a Gaussian smearing of 0.2 eV. Each energy had a search for lower electronic states. rev-vdW-DF2's also tested for a magnet, and the other methods have spin only where it found one. In a bond or a structure the slab's atoms are marked (s) and the layer's (l), and z is from the slab's highest atom under the layer alone. Atoms count as bonded within 1.22 times the sum of their covalent radii plus 0.1 Å, and hollows of different stacking aren't told apart. Wavenumbers are with the slab held still, so by the reduced mass the stretch of a bond to one of its atoms is too low, by up to about half where that atom is much the lighter. The layer is held still too, so the stretch of a heavy atom's bond to one of its light atoms can be several times too low. The layer's copies are spectators, and whatever the equation names is added to them. Every structure has that same count, which stay whole on the slab but are arranged anew, and its energy is taken against the layer alone, as its own search arranged it, which needn't be the lowest way. What is added can squeeze the spectators into the rest of a small cell, which can cost more than on a wide face at this coverage. Only a metal atom that is added, bare or in a complex, may bond to spectators, and not if one of its ligands is their like. Any other bond to one counts as another species, and so as another step. Whether such a layer would form, or last at a process's temperature, isn't tested here. Each reactant and product is at its lowest found, in a cell of its own with the whole layer.", "the_layer_alone_in_rev-vdW-DF2": {"copies_by_their_bonds": {"I to 2 Al and 2 Co": 3}}, "search": "The learned potential PET-MAD began 18 scans and 40 guesses with the bonds half made, tried tops in 112 further arrangements of the spectators, and refined the lowest. DFT tried 2 of its lowest paths, and a lower one may exist. Moves between sites, of the spectators too, are taken to be faster than the step.", "known_errors": ["Against 15 barriers of small molecules on Ru, Rh, Ir and NiAl, derived from measurements (three are those of functionals that match molecular beams, one of them RPBE), the mean absolute error was 0.41 eV (46% of the mean size) in rev-vdW-DF2, 0.50 (55%) in r²SCAN+rVV10, 0.35 (39%) in optB88-vdW and 0.16 (18%) in RPBE. On average rev-vdW-DF2 put the 7 from the gas 0.56 eV (77%) too low, the 5 splittings on the surface 0.29 eV (31%) too low and the 3 recombinations 0.28 eV (22%) too high. In rev-vdW-DF2, 29 differences between them of over 0.2 eV (0.87 on average) were 58% off, and 86% had the right sign. So rev-vdW-DF2 missed our pass mark (0.2 eV and 25%, with differences under 50% off and 85% right in sign). RPBE met it. Trends between faces are barely tested. No measured case had a halogen, a precursor or a large ligand, or was on Mo or a silicide.", "That check is of clean faces. Among spectators only two values were checked, water's binding among O on Ru and CO's barrier to burning among O on Rh (with 0.44 of a layer, against the measured 0.5), and the mean absolute error was 0.18 eV (20% of the mean size) in rev-vdW-DF2, 0.33 (37%) in r²SCAN+rVV10, 0.18 (21%) in optB88-vdW and 0.27 (30%) in RPBE. These are too few for a pass.", "A lower arrangement may exist. A fragment that is no step's reactant has seldom had such a start.", "Of 161 random states and tops on covered faces, a search twice as long from another seed found one lower by over 0.1 eV for 29 (18%), by 1.12 eV at most, and only a higher one for 25. It found one for 1 of the 2 that had none.", "In 14 random cases with no spin in the narrower cells, VASP's r²SCAN+rVV10 gave the saddles' heights over their two ends within 0.008 eV of this program's on average (1.0% of their mean size), and 0.04 eV at worst."], "outcome": "The top is a saddle that was converged on DFT's forces, with a negative curvature along its mode. DFT relaxations from its two sides gave the structures before and after it. Those could stop at 0.05 eV/Å, so either may be a shelf and no true minimum.", "top_above_the_reactants_eV": {"covered": {"rev-vdW-DF2": 2.34, "r²SCAN+rVV10": 2.49, "optB88-vdW": 2.35, "RPBE": 2.63, "range": "0.29 eV, 12% of their mean size (0.15 eV without RPBE)"}, "clean": {"rev-vdW-DF2": 1.96, "r²SCAN+rVV10": 2.08, "optB88-vdW": 1.95, "RPBE": 2.24}}, "top_above_the_products_eV": {"covered": {"rev-vdW-DF2": 2.06, "r²SCAN+rVV10": 2.31, "optB88-vdW": 1.97, "RPBE": 1.94, "range": "0.37 eV, 18% of their mean size (0.34 eV without RPBE)"}, "clean": {"rev-vdW-DF2": 2.07, "r²SCAN+rVV10": 2.3, "optB88-vdW": 2.01, "RPBE": 1.9}}, "reaction_energy_eV": {"covered": {"rev-vdW-DF2": 0.28, "r²SCAN+rVV10": 0.18, "optB88-vdW": 0.37, "RPBE": 0.69, "range": "0.51 eV, 134% of their mean size (0.19 eV without RPBE)", "signs": "agree"}, "clean": {"rev-vdW-DF2": -0.11, "r²SCAN+rVV10": -0.22, "optB88-vdW": -0.06, "RPBE": 0.34}}, "rise_of_the_top_from_the_clean_face_eV": {"rev-vdW-DF2": 0.21, "r²SCAN+rVV10": 0.18, "optB88-vdW": 0.23, "RPBE": 0.25, "range": "0.07 eV, 32% of their mean size (0.05 eV without RPBE)", "signs": "agree"}, "rates": {"about": "By transition-state theory, at kT/h over the highest in free energy of the top and the two sides, with no tunnelling, diffusion or count of equivalent paths. Where two fragments meet, a constant is per site, and is to be multiplied by both coverages. The adsorbate's atoms vibrate harmonically on a rigid slab, with imaginary modes and those under 50 cm⁻¹ raised to that, which understates the entropy of what is loosely bound. They leave out the layer's own vibrations and the entropy of its arrangements.", "°C": [200, 300, 400], "forward": {"rev-vdW-DF2_zero_point_change_to_the_top_eV": -0.05, "rev-vdW-DF2_prefactor_over_the_top_at_300_°C_per_s": "2.3e+12", "log10_rate_constant_per_s": {"rev-vdW-DF2": [-12.0, -7.8, -4.8], "r²SCAN+rVV10": [-13.7, -9.2, -6.0], "optB88-vdW": [-12.1, -7.9, -4.8], "RPBE": [-15.2, -10.4, -7.0], "range": [3.2, 2.6, 2.2], "range_without_RPBE": [1.7, 1.4, 1.2]}}, "backward": {"rev-vdW-DF2_zero_point_change_to_the_top_eV": -0.06, "rev-vdW-DF2_prefactor_over_the_top_at_300_°C_per_s": "1.1e+13", "log10_rate_constant_per_s": {"rev-vdW-DF2": [-8.3, -4.6, -1.9], "r²SCAN+rVV10": [-11.0, -6.8, -3.8], "optB88-vdW": [-7.4, -3.8, -1.3], "RPBE": [-7.1, -3.5, -1.0], "range": [3.9, 3.3, 2.8], "range_without_RPBE": [3.6, 3.0, 2.5]}}}, "in_rev-vdW-DF2": {"apart": {"CN*": "C to 1 Al and 2 Co; N to 1 Al and 1 Co", "C*": "C to 3 Al and 2 Co", "N*": "N to 3 Al and 2 Co"}, "along_the_path": {"before": {"eV_against_the_top_on_the_structures_mesh": -2.32, "parting_C1–N2_Å": 1.23, "bonded": "C to 1 Al and 2 Co; N to 1 Al and 1 Co"}, "top": {"eV_against_the_top_on_the_structures_mesh": 0.0, "parting_C1–N2_Å": 1.92, "bonded": "C to 3 Al and 2 Co; N to 2 Al and 1 Co"}, "after": {"eV_against_the_top_on_the_structures_mesh": -0.95, "parting_C1–N2_Å": 2.64, "bonded": "C to 3 Al and 2 Co; N to 2 Al and 3 Co"}}, "at_the_top": {"bonds_to_the_slab_Å": {"C1–Co(s)": [1.73, 1.77], "C1–Al(s)": [2.12, 2.18, 2.54], "N2–Al(s)": [1.88, 1.93], "N2–Co(s)": [1.9]}, "bader_charge_e": -2.55, "bader_charges_e": {"C1": -1.08, "N2": -1.47}, "work_function_eV": {"the_layer_alone": 4.6, "with_it": 4.64}, "wavenumbers_cm-1": "346i 360 415 442 512 792", "to_the_nearest_spectators_Å": ["N2–I(l) 3.50", "N2–I(l) 4.69", "N2–I(l) 5.07"], "structure_Å": "C1 0.00 0.00 0.49; N2 -1.84 -0.27 0.98; Al(s) 0.02 0.02 -2.06; Al(s) -1.64 1.37 0.08; Al(s) 1.69 -1.15 -0.05; Co(s) 0.88 1.36 -0.13; Co(s) -0.84 -1.41 -0.16; Al(s) -3.23 -1.22 0.05; I(l) -5.12 0.19 2.12; I(l) -3.16 -4.64 2.06; I(l) -1.65 4.67 2.11"}}, "run_times": ["a search for a fragment's layers with the learned potential PET-MAD (74 atoms): 1,195 s on 16 vCPUs (AMD EPYC).", "anneals by molecular dynamics, and relaxations with a learned potential, and not DFT (67 atoms): 94 s on one shared H100.", "relaxations with a learned potential, and not DFT (67 atoms): 1 s on one shared H100.", "rev-vdW-DF2 relaxation of a slab in our DFT code, 4 runs (67 atoms): 42 to 65 s each on 16 vCPUs (AMD EPYC, Intel Xeon).", "rev-vdW-DF2 single point on a slab in our DFT code, with a search for lower electronic states, 3 runs (67 to 69 atoms): 28 to 418 s each on 16 vCPUs (AMD EPYC, Intel Xeon).", "a search for a fragment's poses with the learned potential PET-MAD (66 atoms): 172 s on 16 vCPUs (AMD EPYC).", "a search for a step's saddles with the learned potential PET-MAD, 2 runs (66 to 69 atoms): 376 to 1,504 s each on 16 vCPUs (AMD EPYC, Intel Xeon).", "a search for a fragment's poses among spectators with the learned potential PET-MAD (69 atoms): 247 s on 16 vCPUs (Intel Xeon).", "rev-vdW-DF2 search for a saddle and its ends in our DFT code, with the learned potential PET-MAD choosing the steps (69 atoms): 610 s on 16 vCPUs (AMD EPYC).", "r²SCAN+rVV10 single point on a slab in our DFT code, with a search for lower electronic states, 2 runs (67 to 69 atoms): 77 to 112 s each on 16 vCPUs (AMD EPYC).", "optB88-vdW single point on a slab in our DFT code, with a search for lower electronic states, 2 runs (67 to 69 atoms): 40 to 41 s each on 16 vCPUs (AMD EPYC, Intel Xeon).", "RPBE single point on a slab in our DFT code, with a search for lower electronic states, 2 runs (67 to 69 atoms): 31 to 37 s each on 16 vCPUs (AMD EPYC, Intel Xeon).", "rev-vdW-DF2 force constants of an adsorbate by finite differences in our DFT code (69 atoms): 195 s on 16 vCPUs (Intel Xeon)."]}